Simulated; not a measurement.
{"material": "TiZn₃ on Ge(001)", "family": "metallic compounds on silicon and germanium", "design": {"semiconductor": "Ge", "face": "(001)", "contact": "TiZn3"}, "name": "TiZn₃ on Ge(001)", "semiconductor": "Ge", "semiconductor_face": "(001)", "contact": "TiZn3", "contact_structure": "relaxed from COD 1527931", "contact_space_group": "Pm-3m", "spin": "none, so any magnetic order is left out", "terminating_element": null, "segregated_element": null, "method": "Periodic cells of alternating semiconductor and contact, each with two interfaces and its own orientation of the contact, which takes the strain. The learned potential PET-MAD chose each cell's endings and arrangement. Our DFT code then relaxed all but the semiconductor's middle in r²SCAN (PAW, 480 eV). A barrier joins r²SCAN's Fermi level to the bulk's HSE06 band edges through the electrostatic potential in that middle, with spin–orbit coupling in the valence edge. It and the interface energy are means of the cell's two interfaces. The interface energy is against the bulk semiconductor and the strained contact, whose strain energy is the learned potential's, at the chemical potentials given, which are in the middle of any range that is left free, and against the pure element for any added atoms. That with no reservoir has each cell at the potentials that favour it least, of those that the two crystals allow. A relaxation has settled once its forces are under 0.12 eV/Å and the next step promises under 0.03 eV, or once they are under 0.35 eV/Å and two steps have gained under 0.03 eV.", "check_against_measurements": {"summary": "This method failed its comparison with measurements on such contacts. Against published barriers of 12 compound contacts on Si and Ge, half of them sputtered nitrides and most with one reading, it was 0.30 eV off (root mean square). The difference between two contacts was 0.36 eV off, which is worse than the 0.26 eV of predicting none, and had the right sign in only 7 of 18 pairs that differ by 0.2 eV or more. Three of the nitrides, including the worst miss, had an amorphous layer at the interface, which the calculation lacks, but it fails without them too. SiGe and interface energies are unchecked. So these values are this method's, and aren't known to be a real contact's.", "properties": {}}, "known_limit": "In the comparison with measurements, six of the seven contacts on Ge whose electron barriers were calculated under 0.35 eV measure 0.49 to 0.60 eV. So a low calculated electron barrier on Ge, or a high one for holes, is probably not a real contact's.", "notes": ["every interface is clean and at 0 K; the search lets the outer 3 to 4 Å of each crystal mix, which for a reactive metal can take up most or all of the contact, as that may be only 11 Å thick", "the search is short and can miss the lowest arrangement, and the barriers have no image lowering or band bending", "the k-mesh is shifted to leave out the zone's centre, so states at a band's very edge aren't sampled; a negative barrier means that the Fermi level lies in the band, and its size is rough", "VASP supplied the band edges' small steps from the k-mesh to the true extrema, and the spin–orbit shift"], "caution": "Some of these results are doubtful; see the notes after them.", "electron_barrier_eV": 0.43, "hole_barrier_eV": 0.22, "hse06_band_gap_eV": 0.65, "interface_energy_J_per_m2": 0.65, "interface_energy_with_no_reservoir_J_per_m2": 0.82, "values_are": "means over the cells", "cells_without_a_result": 0, "barrier_standard_error_eV": 0.13, "barrier_standard_error_is": "from these cells' scatter", "chemical_potentials_against_the_elements_eV": {"Ge": 0.0, "Ti": -0.45, "Zn": -0.15}, "cells": [{"contact_face": "(100)", "contact_strains_percent": [3.5, 3.5], "area_angstrom2": 64.4, "formula": "Ge60Ti16Zn40", "electron_barrier_eV": 0.08, "hole_barrier_eV": 0.58, "interface_energy_J_per_m2": 0.55, "k_mesh": [4, 4, 1], "largest_force_eV_per_angstrom": 0.044, "relaxation_settled": true, "thickest_mixed_layer_angstrom": 0.0, "contact_atoms": 56, "contact_atoms_over_3.6_angstrom_from_the_semiconductors": 32, "structure_from_the_learned_potential": {"lattice_angstrom": [[8.027, 0.0, 0.0], [0.0, 8.027, 0.0], [-4.022, -4.024, 34.418]], "species": ["Zn", "Zn", "Zn", "Zn", "Zn", "Zn", "Zn", "Zn", "Zn", "Zn", "Zn", "Zn", "Ti", "Ti", "Ti", "Ti", "Ge", "Ge", "Ge", "Ge", "Ge", "Ge", "Ge", "Ge", "Ge", "Ge", "Ge", "Ge", "Ge", "Ge", "Ge", "Ge", "Ge", "Ge", "Ge", "Ge", "Ge", "Ge", "Ge", "Ge", "Ge", "Ge", "Ge", "Ge", "Ge", "Ge", "Ge", "Ge", "Ge", "Ge", "Ge", "Ge", "Ge", "Ge", "Ge", "Ge", "Ge", "Ge", "Ge", "Ge", "Ge", "Ge", "Ge", "Ge", "Ge", "Ge", "Ge", "Ge", "Ge", "Ge", "Ge", "Ge", "Ge", "Ge", "Ge", "Ge", "Ti", "Ti", "Ti", "Ti", "Zn", "Zn", "Zn", "Zn", "Zn", "Zn", "Zn", "Zn", "Zn", "Zn", "Zn", "Zn", "Ti", "Zn", "Ti", "Zn", "Ti", "Zn", "Ti", "Zn", "Zn", "Zn", "Zn", "Zn", "Zn", "Zn", "Zn", "Zn", "Ti", "Zn", "Ti", "Zn", "Ti", "Zn", "Ti", "Zn"], "cartesian_positions_angstrom": [[2.008, 6.024, -13.557], [6.022, 2.01, -13.557], [2.008, 2.01, -13.557], [6.021, 6.024, -13.557], [4.011, 4.015, -13.457], [4.011, 8.028, -13.457], [8.025, 8.028, -13.457], [8.025, 4.015, -13.457], [4.014, 6.023, -11.647], [8.027, 2.01, -11.647], [8.027, 6.024, -11.647], [4.014, 2.01, -11.647], [6.02, 8.03, -11.648], [6.02, 4.017, -11.648], [2.006, 8.03, -11.648], [2.006, 4.017, -11.648], [6.022, 2.009, -9.991], [2.008, 6.022, -9.991], [6.022, 6.022, -9.991], [2.008, 2.009, -9.991], [6.027, 4.015, -8.533], [6.027, 8.028, -8.533], [2.014, 4.015, -8.533], [2.014, 8.028, -8.533], [4.02, 4.017, -7.116], [8.034, 4.017, -7.116], [8.033, 8.031, -7.117], [4.02, 8.031, -7.117], [4.014, 6.024, -5.687], [4.014, 2.01, -5.686], [0.0, 6.024, -5.686], [0.0, 2.01, -5.686], [6.02, 2.007, -4.257], [6.02, 6.02, -4.257], [2.007, 2.007, -4.257], [2.007, 6.02, -4.257], [6.02, 4.013, -2.838], [6.02, 8.027, -2.838], [2.007, 4.013, -2.838], [2.007, 8.027, -2.838], [0.0, 0.0, -1.419], [0.0, 4.013, -1.419], [4.013, 0.0, -1.419], [4.013, 4.013, -1.419], [0.0, 2.007, 0.0], [0.0, 6.02, 0.0], [4.013, 2.007, 0.0], [4.013, 6.02, 0.0], [2.007, 6.02, 1.419], [2.007, 2.007, 1.419], [6.02, 6.02, 1.419], [6.02, 2.007, 1.419], [2.007, 8.027, 2.838], [2.007, 4.013, 2.838], [6.02, 8.027, 2.838], [6.02, 4.013, 2.838], [4.013, 4.013, 4.257], [4.013, 0.0, 4.257], [8.027, 4.013, 4.257], [8.027, 0.0, 4.257], [4.01, 6.02, 5.687], [4.01, 2.006, 5.687], [8.023, 6.02, 5.687], [8.023, 2.006, 5.687], [2.003, 6.016, 7.114], [2.002, 2.002, 7.114], [6.016, 2.003, 7.114], [6.016, 6.016, 7.114], [6.013, 8.021, 8.531], [1.999, 8.021, 8.531], [1.999, 4.007, 8.531], [6.012, 4.008, 8.531], [8.018, 4.002, 9.982], [4.004, 4.002, 9.982], [4.004, 8.015, 9.982], [8.018, 8.015, 9.982], [6.01, 4.0, 11.643], [1.997, 8.013, 11.643], [1.997, 4.0, 11.643], [6.01, 8.013, 11.643], [4.006, 1.995, 11.641], [4.006, 6.008, 11.641], [8.019, 6.008, 11.641], [8.02, 1.994, 11.641], [6.012, 1.995, 13.451], [6.012, 6.008, 13.451], [1.999, 1.995, 13.451], [1.999, 6.008, 13.452], [8.015, 8.017, 13.555], [4.002, 4.004, 13.555], [4.002, 8.017, 13.555], [8.015, 4.004, 13.555], [1.996, 8.016, 15.361], [4.003, 1.996, 15.354], [1.996, 4.002, 15.361], [4.003, 6.009, 15.354], [6.01, 8.016, 15.361], [8.016, 1.996, 15.354], [6.01, 4.002, 15.361], [8.016, 6.009, 15.354], [1.999, 1.997, 17.205], [4.003, 8.016, 17.209], [1.999, 6.01, 17.205], [4.003, 4.003, 17.209], [6.012, 1.997, 17.205], [8.016, 8.016, 17.209], [6.012, 6.01, 17.205], [8.016, 4.003, 17.209], [1.997, 8.018, 19.055], [4.004, 1.998, 19.063], [1.997, 4.004, 19.055], [4.004, 6.011, 19.063], [6.011, 8.018, 19.055], [8.018, 1.998, 19.063], [6.011, 4.004, 19.055], [8.018, 6.011, 19.063]]}, "structure_relaxed_in_r2scan": {"lattice_angstrom": [[8.027, 0.0, 0.0], [0.0, 8.027, 0.0], [-4.026, -4.024, 34.433]], "species": ["Zn", "Zn", "Zn", "Zn", "Zn", "Zn", "Zn", "Zn", "Zn", "Zn", "Zn", "Zn", "Ti", "Ti", "Ti", "Ti", "Ge", "Ge", "Ge", "Ge", "Ge", "Ge", "Ge", "Ge", "Ge", "Ge", "Ge", "Ge", "Ge", "Ge", "Ge", "Ge", "Ge", "Ge", "Ge", "Ge", "Ge", "Ge", "Ge", "Ge", "Ge", "Ge", "Ge", "Ge", "Ge", "Ge", "Ge", "Ge", "Ge", "Ge", "Ge", "Ge", "Ge", "Ge", "Ge", "Ge", "Ge", "Ge", "Ge", "Ge", "Ge", "Ge", "Ge", "Ge", "Ge", "Ge", "Ge", "Ge", "Ge", "Ge", "Ge", "Ge", "Ge", "Ge", "Ge", "Ge", "Ti", "Ti", "Ti", "Ti", "Zn", "Zn", "Zn", "Zn", "Zn", "Zn", "Zn", "Zn", "Zn", "Zn", "Zn", "Zn", "Ti", "Zn", "Ti", "Zn", "Ti", "Zn", "Ti", "Zn", "Zn", "Zn", "Zn", "Zn", "Zn", "Zn", "Zn", "Zn", "Ti", "Zn", "Ti", "Zn", "Ti", "Zn", "Ti", "Zn"], "cartesian_positions_angstrom": [[2.008, 6.022, -13.53], [6.021, 2.009, -13.53], [2.008, 2.009, -13.53], [6.021, 6.022, -13.53], [4.015, 4.016, -13.43], [4.015, 8.029, -13.43], [8.028, 8.029, -13.43], [8.028, 4.016, -13.43], [4.015, 6.022, -11.628], [8.028, 2.009, -11.628], [8.028, 6.022, -11.628], [4.015, 2.009, -11.628], [6.021, 8.029, -11.613], [6.021, 4.016, -11.613], [2.008, 8.029, -11.613], [2.008, 4.016, -11.613], [6.022, 2.009, -9.97], [2.009, 6.022, -9.97], [6.022, 6.022, -9.97], [2.009, 2.009, -9.97], [6.021, 4.015, -8.535], [6.021, 8.028, -8.535], [2.008, 4.015, -8.535], [2.008, 8.028, -8.535], [4.015, 4.015, -7.122], [8.028, 4.015, -7.122], [8.028, 8.028, -7.122], [4.015, 8.028, -7.122], [4.013, 6.021, -5.692], [4.013, 2.008, -5.692], [0.0, 6.021, -5.692], [0.0, 2.008, -5.692], [6.02, 2.007, -4.257], [6.02, 6.02, -4.257], [2.007, 2.007, -4.257], [2.007, 6.02, -4.257], [6.02, 4.013, -2.838], [6.02, 8.027, -2.838], [2.007, 4.013, -2.838], [2.007, 8.027, -2.838], [0.0, 0.0, -1.419], [0.0, 4.013, -1.419], [4.013, 0.0, -1.419], [4.013, 4.013, -1.419], [0.0, 2.007, 0.0], [0.0, 6.02, 0.0], [4.013, 2.007, 0.0], [4.013, 6.02, 0.0], [2.007, 6.02, 1.419], [2.007, 2.007, 1.419], [6.02, 6.02, 1.419], [6.02, 2.007, 1.419], [2.007, 8.027, 2.838], [2.007, 4.013, 2.838], [6.02, 8.027, 2.838], [6.02, 4.013, 2.838], [4.013, 4.013, 4.257], [4.013, 0.0, 4.257], [8.027, 4.013, 4.257], [8.027, 0.0, 4.257], [4.011, 6.02, 5.691], [4.011, 2.006, 5.691], [8.024, 6.02, 5.691], [8.024, 2.006, 5.691], [2.003, 6.02, 7.121], [2.003, 2.007, 7.121], [6.016, 2.007, 7.121], [6.016, 6.02, 7.121], [6.014, 8.026, 8.534], [2.0, 8.026, 8.534], [2.0, 4.013, 8.534], [6.014, 4.013, 8.534], [8.02, 4.006, 9.969], [4.006, 4.006, 9.969], [4.006, 8.02, 9.969], [8.02, 8.02, 9.969], [6.012, 4.007, 11.612], [1.998, 8.02, 11.612], [1.998, 4.007, 11.612], [6.012, 8.02, 11.612], [4.005, 2.0, 11.626], [4.005, 6.013, 11.626], [8.018, 6.013, 11.626], [8.018, 2.0, 11.626], [6.011, 1.999, 13.428], [6.011, 6.013, 13.428], [1.998, 1.999, 13.428], [1.998, 6.013, 13.428], [8.018, 8.019, 13.527], [4.004, 4.006, 13.527], [4.004, 8.019, 13.527], [8.018, 4.006, 13.527], [1.998, 8.019, 15.34], [4.003, 1.999, 15.331], [1.998, 4.006, 15.34], [4.003, 6.013, 15.331], [6.011, 8.019, 15.34], [8.017, 1.999, 15.331], [6.011, 4.006, 15.34], [8.017, 6.013, 15.331], [1.997, 1.999, 17.214], [4.004, 8.019, 17.215], [1.997, 6.012, 17.214], [4.004, 4.005, 17.215], [6.01, 1.999, 17.214], [8.017, 8.019, 17.215], [6.01, 6.012, 17.214], [8.017, 4.005, 17.215], [1.996, 8.018, 19.089], [4.003, 1.999, 19.098], [1.996, 4.005, 19.089], [4.003, 6.012, 19.098], [6.01, 8.018, 19.089], [8.016, 1.999, 19.098], [6.01, 4.005, 19.089], [8.016, 6.012, 19.098]]}}, {"contact_face": "(111)", "contact_strains_percent": [3.5, -0.4], "area_angstrom2": 80.5, "formula": "Ge75Ti19Zn53", "electron_barrier_eV": 0.58, "hole_barrier_eV": 0.07, "interface_energy_J_per_m2": 0.68, "k_mesh": [6, 2, 1], "largest_force_eV_per_angstrom": 0.077, "relaxation_settled": true, "thickest_mixed_layer_angstrom": 1.9, "contact_atoms": 72, "contact_atoms_over_3.6_angstrom_from_the_semiconductors": 42, "structure_from_the_learned_potential": {"lattice_angstrom": [[4.013, 4.013, 0.0], [-12.04, 8.027, 0.0], [3.771, 0.019, 34.909]], "species": ["Zn", "Zn", "Ti", "Zn", "Zn", "Zn", "Zn", "Ti", "Zn", "Zn", "Ti", "Zn", "Zn", "Ti", "Zn", "Zn", "Zn", "Zn", "Zn", "Zn", "Ti", "Ge", "Zn", "Ti", "Zn", "Ge", "Ge", "Ge", "Ge", "Ge", "Ge", "Ge", "Ge", "Ge", "Ge", "Ge", "Ge", "Ge", "Ge", "Ge", "Ge", "Ge", "Ge", "Ge", "Ge", "Ge", "Ge", "Ge", "Ge", "Ge", "Ge", "Ge", "Ge", "Ge", "Ge", "Ge", "Ge", "Ge", "Ge", "Ge", "Ge", "Ge", "Ge", "Ge", "Ge", "Ge", "Ge", "Ge", "Ge", "Ge", "Ge", "Ge", "Ge", "Ge", "Ge", "Ge", "Ge", "Ge", "Ge", "Ge", "Ge", "Ge", "Ge", "Ge", "Ge", "Ge", "Ge", "Ge", "Ge", "Ge", "Ge", "Ge", "Ge", "Ge", "Ge", "Ge", "Ti", "Ge", "Ge", "Ti", "Ti", "Zn", "Zn", "Zn", "Zn", "Ge", "Zn", "Zn", "Zn", "Zn", "Ti", "Ti", "Zn", "Zn", "Zn", "Zn", "Zn", "Zn", "Zn", "Zn", "Zn", "Ti", "Ti", "Zn", "Zn", "Zn", "Ti", "Ti", "Ti", "Zn", "Zn", "Zn", "Zn", "Zn", "Zn", "Zn", "Zn", "Zn", "Ti", "Ti", "Ti", "Zn", "Zn", "Zn", "Zn", "Zn", "Zn"], "cartesian_positions_angstrom": [[-3.2, 3.354, -14.321], [1.506, 4.547, -14.281], [-0.541, 2.631, -14.214], [-4.589, 8.634, -14.223], [-6.574, 6.61, -14.208], [-1.196, 5.305, -14.212], [-9.282, 7.322, -14.164], [-7.234, 9.294, -14.147], [-3.909, 5.957, -14.187], [-7.903, 12.011, -14.114], [-1.904, 7.943, -14.109], [-9.915, 9.979, -14.067], [-2.267, 2.09, -12.302], [-8.112, 6.147, -12.015], [-0.053, 4.197, -12.052], [-5.446, 5.509, -11.987], [-6.806, 10.968, -11.952], [-3.621, 7.458, -11.981], [0.395, 1.565, -11.839], [-8.646, 8.888, -11.928], [-2.749, 4.785, -11.974], [-0.732, 6.89, -11.906], [-6.113, 8.204, -11.93], [2.53, 3.546, -11.775], [-1.636, 1.918, -9.992], [-9.967, 9.832, -9.955], [-2.325, 6.21, -9.936], [-6.698, 6.103, -9.847], [-5.476, 10.041, -9.844], [-1.998, 3.989, -8.743], [2.081, 3.951, -8.658], [-6.043, 8.054, -8.475], [-6.106, 4.109, -8.473], [-9.991, 7.973, -8.416], [0.014, 4.04, -7.251], [-3.975, 4.009, -7.199], [3.997, 3.994, -7.102], [-4.055, 7.981, -7.025], [-8.005, 8.096, -7.012], [-0.005, 2.042, -5.734], [-8.029, 6.026, -5.666], [-8.026, 10.082, -5.624], [0.007, 6.015, -5.737], [-4.01, 5.957, -5.669], [-6.02, 10.033, -4.257], [-2.007, 6.02, -4.257], [-6.02, 6.02, -4.257], [2.007, 2.007, -4.257], [-2.007, 2.007, -4.257], [-10.033, 8.027, -2.838], [-2.007, 8.027, -2.838], [-6.02, 8.027, -2.838], [2.007, 4.013, -2.838], [-2.007, 4.013, -2.838], [-4.013, 8.027, -1.419], [0.0, 4.013, -1.419], [-4.013, 4.013, -1.419], [-8.027, 8.027, -1.419], [4.013, 4.013, -1.419], [-8.027, 6.02, 0.0], [0.0, 6.02, 0.0], [-4.013, 6.02, 0.0], [-8.027, 10.033, 0.0], [0.0, 2.007, 0.0], [-2.007, 6.02, 1.419], [2.007, 2.007, 1.419], [-2.007, 2.007, 1.419], [-6.02, 6.02, 1.419], [-6.02, 10.033, 1.419], [-2.007, 8.027, 2.838], [2.007, 4.013, 2.838], [-2.007, 4.013, 2.838], [-6.02, 8.027, 2.838], [-10.033, 8.027, 2.838], [0.0, 4.013, 4.257], [-8.027, 8.027, 4.257], [4.013, 4.013, 4.257], [-4.013, 4.013, 4.257], [-4.013, 8.027, 4.257], [-0.068, 6.021, 5.653], [-7.963, 10.028, 5.623], [-0.005, 2.005, 5.648], [-4.053, 6.016, 5.754], [-7.979, 6.026, 5.762], [2.069, 2.047, 6.964], [-2.06, 1.961, 7.001], [-2.024, 6.023, 7.154], [-6.034, 9.992, 7.127], [-6.002, 6.04, 7.347], [-10.105, 8.095, 8.35], [-1.924, 3.918, 8.437], [2.022, 3.989, 8.438], [-2.072, 7.894, 8.768], [-5.859, 8.138, 8.806], [-0.001, 0.566, 9.779], [0.072, 3.358, 9.811], [-7.834, 5.3, 10.0], [-8.214, 8.024, 9.853], [-3.832, 3.677, 9.884], [-1.471, 7.326, 11.736], [-6.512, 8.556, 11.694], [1.992, 3.938, 11.86], [-5.965, 5.92, 11.897], [-3.343, 5.19, 11.87], [-9.285, 9.402, 11.818], [-4.048, 7.692, 11.923], [-0.781, 4.617, 11.895], [-2.739, 2.432, 11.9], [-8.827, 6.737, 11.98], [-7.353, 11.263, 11.892], [-0.016, 1.931, 11.958], [-7.614, 5.394, 13.995], [-4.902, 4.745, 14.045], [-8.175, 8.139, 14.043], [-0.25, 6.116, 14.061], [-6.265, 10.071, 14.085], [-10.876, 8.724, 14.06], [0.432, 3.442, 14.124], [-2.872, 6.722, 14.135], [-5.598, 7.399, 14.128], [-1.562, 1.4, 14.137], [-8.945, 10.793, 14.06], [-2.223, 4.05, 14.085], [-1.097, 2.942, 16.321], [-7.766, 9.608, 16.282], [-6.444, 4.268, 16.27], [0.916, 4.949, 16.32], [-9.76, 7.602, 16.279], [-4.428, 6.254, 16.318], [-1.751, 5.595, 16.299], [-0.404, 0.238, 16.293], [-7.116, 6.921, 16.28], [-3.772, 3.596, 16.286], [1.581, 2.247, 16.272], [-5.088, 8.934, 16.287], [2.095, 3.766, 18.461], [-8.642, 6.458, 18.54], [-3.272, 5.098, 18.518], [0.068, 1.764, 18.487], [-6.633, 8.467, 18.526], [-1.284, 7.131, 18.488], [-2.618, 2.443, 18.535], [-9.289, 9.13, 18.484], [-3.963, 7.793, 18.524], [-0.622, 4.461, 18.521], [-7.27, 11.124, 18.492], [-5.98, 5.792, 18.505]]}, "structure_relaxed_in_r2scan": {"lattice_angstrom": [[4.013, 4.013, 0.0], [-12.04, 8.027, 0.0], [3.78, 0.038, 34.876]], "species": ["Zn", "Zn", "Ti", "Zn", "Zn", "Zn", "Zn", "Ti", "Zn", "Zn", "Ti", "Zn", "Zn", "Ti", "Zn", "Zn", "Zn", "Zn", "Zn", "Zn", "Ti", "Ge", "Zn", "Ti", "Zn", "Ge", "Ge", "Ge", "Ge", "Ge", "Ge", "Ge", "Ge", "Ge", "Ge", "Ge", "Ge", "Ge", "Ge", "Ge", "Ge", "Ge", "Ge", "Ge", "Ge", "Ge", "Ge", "Ge", "Ge", "Ge", "Ge", "Ge", "Ge", "Ge", "Ge", "Ge", "Ge", "Ge", "Ge", "Ge", "Ge", "Ge", "Ge", "Ge", "Ge", "Ge", "Ge", "Ge", "Ge", "Ge", "Ge", "Ge", "Ge", "Ge", "Ge", "Ge", "Ge", "Ge", "Ge", "Ge", "Ge", "Ge", "Ge", "Ge", "Ge", "Ge", "Ge", "Ge", "Ge", "Ge", "Ge", "Ge", "Ge", "Ge", "Ge", "Ge", "Ti", "Ge", "Ge", "Ti", "Ti", "Zn", "Zn", "Zn", "Zn", "Ge", "Zn", "Zn", "Zn", "Zn", "Ti", "Ti", "Zn", "Zn", "Zn", "Zn", "Zn", "Zn", "Zn", "Zn", "Zn", "Ti", "Ti", "Zn", "Zn", "Zn", "Ti", "Ti", "Ti", "Zn", "Zn", "Zn", "Zn", "Zn", "Zn", "Zn", "Zn", "Zn", "Ti", "Ti", "Ti", "Zn", "Zn", "Zn", "Zn", "Zn", "Zn"], "cartesian_positions_angstrom": [[-3.211, 3.336, -14.266], [1.497, 4.551, -14.258], [-0.564, 2.604, -14.21], [-4.578, 8.63, -14.213], [-6.584, 6.598, -14.192], [-1.23, 5.288, -14.201], [-9.305, 7.31, -14.145], [-7.246, 9.258, -14.123], [-3.921, 5.938, -14.159], [-7.927, 11.988, -14.12], [-1.904, 7.936, -14.087], [-9.94, 9.976, -14.085], [-2.264, 2.073, -12.258], [-8.101, 6.15, -12.014], [-0.062, 4.179, -12.078], [-5.433, 5.474, -11.953], [-6.793, 10.958, -11.946], [-3.608, 7.442, -11.966], [0.393, 1.551, -11.822], [-8.693, 8.915, -11.927], [-2.766, 4.77, -11.939], [-0.74, 6.857, -11.892], [-6.089, 8.189, -11.93], [2.535, 3.54, -11.76], [-1.575, 1.9, -9.96], [-10.009, 9.841, -9.917], [-2.324, 6.2, -9.908], [-6.693, 6.111, -9.822], [-5.435, 10.057, -9.831], [-1.99, 3.984, -8.729], [2.064, 3.936, -8.63], [-6.046, 8.07, -8.471], [-6.085, 4.114, -8.461], [-9.992, 7.97, -8.396], [0.009, 4.036, -7.222], [-3.963, 4.014, -7.183], [3.99, 3.991, -7.093], [-4.05, 7.996, -7.027], [-8.005, 8.099, -7.0], [-0.006, 2.036, -5.725], [-8.028, 6.032, -5.662], [-8.027, 10.081, -5.614], [0.007, 6.015, -5.727], [-4.009, 5.968, -5.668], [-6.02, 10.033, -4.257], [-2.007, 6.02, -4.257], [-6.02, 6.02, -4.257], [2.007, 2.007, -4.257], [-2.007, 2.007, -4.257], [-10.033, 8.027, -2.838], [-2.007, 8.027, -2.838], [-6.02, 8.027, -2.838], [2.007, 4.013, -2.838], [-2.007, 4.013, -2.838], [-4.013, 8.027, -1.419], [0.0, 4.013, -1.419], [-4.013, 4.013, -1.419], [-8.027, 8.027, -1.419], [4.013, 4.013, -1.419], [-8.027, 6.02, 0.0], [0.0, 6.02, 0.0], [-4.013, 6.02, 0.0], [-8.027, 10.033, 0.0], [0.0, 2.007, 0.0], [-2.007, 6.02, 1.419], [2.007, 2.007, 1.419], [-2.007, 2.007, 1.419], [-6.02, 6.02, 1.419], [-6.02, 10.033, 1.419], [-2.007, 8.027, 2.838], [2.007, 4.013, 2.838], [-2.007, 4.013, 2.838], [-6.02, 8.027, 2.838], [-10.033, 8.027, 2.838], [0.0, 4.013, 4.257], [-8.027, 8.027, 4.257], [4.013, 4.013, 4.257], [-4.013, 4.013, 4.257], [-4.013, 8.027, 4.257], [-0.048, 6.021, 5.655], [-7.965, 10.029, 5.61], [0.005, 2.008, 5.65], [-4.045, 6.018, 5.725], [-7.98, 6.03, 5.746], [2.076, 2.045, 6.965], [-2.039, 1.979, 7.017], [-2.023, 6.038, 7.126], [-6.033, 9.998, 7.104], [-5.985, 6.044, 7.3], [-10.087, 8.09, 8.349], [-1.927, 3.951, 8.456], [2.051, 3.994, 8.444], [-2.07, 7.924, 8.717], [-5.857, 8.132, 8.76], [0.032, 0.608, 9.785], [0.091, 3.349, 9.794], [-7.856, 5.228, 10.049], [-8.177, 7.954, 9.828], [-3.884, 3.665, 9.86], [-1.482, 7.303, 11.758], [-6.523, 8.534, 11.694], [1.987, 3.952, 11.868], [-5.964, 5.891, 11.932], [-3.377, 5.145, 11.882], [-9.229, 9.36, 11.818], [-4.067, 7.638, 11.937], [-0.772, 4.606, 11.888], [-2.753, 2.471, 11.926], [-8.832, 6.707, 11.989], [-7.347, 11.265, 11.909], [-0.005, 1.951, 11.982], [-7.633, 5.372, 14.006], [-4.898, 4.732, 14.075], [-8.198, 8.114, 14.053], [-0.238, 6.113, 14.088], [-6.272, 10.074, 14.095], [-10.91, 8.733, 14.086], [0.442, 3.447, 14.129], [-2.865, 6.732, 14.144], [-5.612, 7.414, 14.134], [-1.571, 1.406, 14.14], [-8.974, 10.784, 14.053], [-2.196, 4.07, 14.078], [-1.075, 2.946, 16.311], [-7.779, 9.604, 16.277], [-6.449, 4.272, 16.278], [0.918, 4.958, 16.319], [-9.77, 7.599, 16.27], [-4.434, 6.263, 16.313], [-1.757, 5.602, 16.316], [-0.414, 0.248, 16.296], [-7.124, 6.901, 16.291], [-3.757, 3.607, 16.289], [1.584, 2.255, 16.297], [-5.1, 8.928, 16.293], [2.079, 3.774, 18.464], [-8.646, 6.436, 18.516], [-3.27, 5.118, 18.51], [0.067, 1.768, 18.498], [-6.648, 8.456, 18.515], [-1.278, 7.138, 18.493], [-2.625, 2.468, 18.521], [-9.301, 9.126, 18.472], [-3.96, 7.792, 18.512], [-0.615, 4.464, 18.515], [-7.286, 11.121, 18.474], [-5.977, 5.788, 18.508]]}}, {"contact_face": "(100)", "contact_strains_percent": [3.5, 3.5], "area_angstrom2": 80.5, "formula": "Ge81Ti23Zn51", "electron_barrier_eV": 0.64, "hole_barrier_eV": 0.01, "interface_energy_J_per_m2": 0.59, "rough_electron_barriers_at_the_semiconductors_upper_and_lower_faces_from_the_field_in_its_middle_eV": [0.43, 0.85], "depth_of_the_deepest_atom_whose_bonding_differs_from_the_bulks_angstrom": 5.6, "k_mesh": [4, 4, 1], "largest_force_eV_per_angstrom": 0.066, "relaxation_settled": true, "thickest_mixed_layer_angstrom": 4.0, "contact_atoms": 74, "contact_atoms_over_3.6_angstrom_from_the_semiconductors": 42, "structure_from_the_learned_potential": {"lattice_angstrom": [[4.013, 8.027, 0.0], [-8.027, 4.013, 0.0], [-1.28, 0.814, 36.149]], "species": ["Zn", "Zn", "Zn", "Zn", "Zn", "Zn", "Zn", "Zn", "Zn", "Zn", "Zn", "Zn", "Zn", "Zn", "Ti", "Ti", "Ge", "Ti", "Ti", "Ti", "Ge", "Ge", "Ge", "Ge", "Zn", "Ge", "Ge", "Ge", "Ge", "Ti", "Zn", "Ge", "Ge", "Ge", "Ge", "Ge", "Ge", "Ge", "Ge", "Ge", "Ge", "Ge", "Ge", "Ge", "Ge", "Ge", "Ge", "Ge", "Ge", "Ge", "Ge", "Ge", "Ge", "Ge", "Ge", "Ge", "Ge", "Ge", "Ge", "Ge", "Ge", "Ge", "Ge", "Ge", "Ge", "Ge", "Ge", "Ge", "Ge", "Ge", "Ge", "Ge", "Ge", "Ge", "Ge", "Ge", "Ge", "Ge", "Ge", "Ge", "Ge", "Ge", "Ge", "Ge", "Ge", "Ge", "Ge", "Ge", "Ge", "Ge", "Ge", "Ge", "Ge", "Ge", "Ge", "Ge", "Ti", "Ti", "Ge", "Ge", "Ge", "Ge", "Ge", "Ge", "Ge", "Ti", "Zn", "Ti", "Ti", "Ti", "Ti", "Zn", "Zn", "Zn", "Zn", "Zn", "Zn", "Zn", "Zn", "Zn", "Zn", "Zn", "Zn", "Zn", "Zn", "Ti", "Ti", "Ti", "Ti", "Ti", "Zn", "Zn", "Zn", "Zn", "Zn", "Zn", "Zn", "Zn", "Zn", "Zn", "Zn", "Zn", "Zn", "Zn", "Zn", "Ti", "Ti", "Ti", "Ti", "Ti", "Zn", "Zn", "Zn", "Zn", "Zn"], "cartesian_positions_angstrom": [[0.993, 3.969, -16.015], [-4.193, 7.583, -16.006], [-4.58, 4.668, -15.976], [-7.444, 5.093, -15.963], [-1.803, 4.331, -15.929], [-3.831, 10.394, -15.907], [1.393, 6.77, -15.874], [-0.994, 9.948, -15.868], [-1.41, 7.139, -15.865], [-2.21, 1.479, -15.862], [-2.687, 8.823, -14.15], [-0.182, 5.501, -14.116], [-3.325, 3.069, -14.086], [3.011, 7.956, -14.038], [-0.468, 2.724, -14.045], [-3.145, 5.946, -14.036], [-5.835, 6.404, -14.034], [-5.434, 9.055, -14.014], [-6.165, 3.65, -13.958], [0.112, 8.321, -13.845], [-1.703, 4.346, -12.332], [1.446, 6.643, -12.276], [-1.085, 9.991, -12.178], [-1.652, 7.054, -12.164], [-2.111, 1.573, -12.108], [0.627, 1.245, -12.124], [-3.805, 10.389, -12.04], [-4.278, 7.619, -12.024], [-4.492, 4.72, -12.017], [1.014, 3.95, -11.829], [-5.933, 5.947, -10.164], [-1.294, 6.056, -9.845], [1.217, 6.112, -9.817], [-2.598, 1.994, -9.776], [-1.11, 10.028, -9.706], [1.91, 3.958, -8.744], [-5.912, 4.077, -8.629], [-2.011, 4.026, -8.513], [-1.88, 8.04, -8.476], [1.925, 8.047, -8.418], [-4.049, 8.071, -7.269], [-7.959, 3.959, -7.205], [0.022, 3.94, -7.126], [-4.015, 4.123, -7.074], [-0.002, 8.021, -6.912], [0.008, 10.11, -5.646], [-4.02, 6.122, -5.698], [-4.018, 10.02, -5.729], [0.004, 1.936, -5.707], [0.002, 5.944, -5.645], [2.007, 6.02, -4.257], [-2.007, 2.007, -4.257], [-2.007, 6.02, -4.257], [-2.007, 10.033, -4.257], [-6.02, 6.02, -4.257], [2.007, 8.027, -2.838], [-2.007, 4.013, -2.838], [-2.007, 8.027, -2.838], [-6.02, 4.013, -2.838], [-6.02, 8.027, -2.838], [-4.013, 8.027, -1.419], [0.0, 0.0, -1.419], [0.0, 4.013, -1.419], [0.0, 8.027, -1.419], [-4.013, 4.013, -1.419], [-4.013, 10.033, 0.0], [0.0, 2.007, 0.0], [0.0, 6.02, 0.0], [0.0, 10.033, 0.0], [-4.013, 6.02, 0.0], [-2.007, 6.02, 1.419], [-2.007, 10.033, 1.419], [-6.02, 6.02, 1.419], [2.007, 6.02, 1.419], [-2.007, 2.007, 1.419], [-2.007, 8.027, 2.838], [-6.02, 4.013, 2.838], [-6.02, 8.027, 2.838], [2.007, 8.027, 2.838], [-2.007, 4.013, 2.838], [0.0, 4.013, 4.257], [0.0, 8.027, 4.257], [-4.013, 4.013, 4.257], [-4.013, 8.027, 4.257], [0.0, 0.0, 4.257], [0.034, 6.027, 5.666], [0.034, 9.998, 5.789], [-4.007, 6.042, 5.671], [-3.95, 10.041, 5.598], [-0.165, 1.983, 5.751], [2.142, 6.068, 7.047], [-6.068, 6.056, 7.061], [-1.984, 6.2, 7.119], [1.846, 8.704, 7.252], [-2.101, 10.021, 7.18], [-1.918, 3.749, 7.694], [-0.279, 1.863, 8.666], [-3.86, 2.278, 8.714], [-6.037, 4.099, 8.7], [-5.744, 7.995, 8.695], [-2.451, 8.151, 8.846], [0.195, 7.677, 9.235], [2.994, 7.212, 9.298], [-3.576, 4.946, 9.241], [-0.12, 4.523, 9.32], [-4.211, 6.895, 10.746], [1.771, 8.971, 10.848], [1.302, 5.981, 10.91], [-1.923, 3.554, 10.873], [-7.484, 4.329, 10.951], [-1.099, 9.068, 11.023], [-3.862, 9.609, 11.052], [0.961, 2.973, 11.028], [-1.494, 6.326, 11.108], [-4.766, 3.76, 11.101], [-5.503, 8.343, 12.763], [-5.814, 5.56, 12.766], [-3.122, 5.163, 12.816], [-0.267, 4.709, 12.831], [2.879, 7.204, 12.839], [-0.715, 1.935, 12.828], [-3.455, 2.295, 12.846], [0.166, 7.552, 12.868], [-2.727, 7.938, 12.851], [-2.314, 10.756, 12.841], [1.328, 5.929, 14.688], [-1.089, 9.152, 14.669], [-7.501, 4.359, 14.662], [-1.889, 3.554, 14.679], [-4.302, 6.756, 14.706], [0.936, 3.133, 14.645], [-1.489, 6.345, 14.675], [-3.91, 9.562, 14.666], [1.733, 8.762, 14.712], [-4.699, 3.947, 14.658], [-0.283, 4.74, 16.537], [-2.689, 7.962, 16.527], [2.942, 7.152, 16.52], [-3.499, 2.338, 16.52], [-5.9, 5.544, 16.531], [-5.5, 8.362, 16.544], [0.112, 7.558, 16.517], [-2.284, 10.768, 16.509], [-0.673, 1.947, 16.527], [-3.089, 5.145, 16.536], [1.326, 5.985, 18.372], [-1.09, 9.163, 18.382], [-7.5, 4.328, 18.373], [-1.9, 3.53, 18.389], [-4.284, 6.749, 18.382], [0.926, 3.133, 18.376], [-1.492, 6.376, 18.376], [-3.872, 9.574, 18.38], [1.708, 8.762, 18.371], [-4.687, 3.914, 18.373]]}, "structure_relaxed_in_r2scan": {"lattice_angstrom": [[4.013, 8.027, 0.0], [-8.027, 4.013, 0.0], [-1.283, 0.815, 36.165]], "species": ["Zn", "Zn", "Zn", "Zn", "Zn", "Zn", "Zn", "Zn", "Zn", "Zn", "Zn", "Zn", "Zn", "Zn", "Ti", "Ti", "Ge", "Ti", "Ti", "Ti", "Ge", "Ge", "Ge", "Ge", "Zn", "Ge", "Ge", "Ge", "Ge", "Ti", "Zn", "Ge", "Ge", "Ge", "Ge", "Ge", "Ge", "Ge", "Ge", "Ge", "Ge", "Ge", "Ge", "Ge", "Ge", "Ge", "Ge", "Ge", "Ge", "Ge", "Ge", "Ge", "Ge", "Ge", "Ge", "Ge", "Ge", "Ge", "Ge", "Ge", "Ge", "Ge", "Ge", "Ge", "Ge", "Ge", "Ge", "Ge", "Ge", "Ge", "Ge", "Ge", "Ge", "Ge", "Ge", "Ge", "Ge", "Ge", "Ge", "Ge", "Ge", "Ge", "Ge", "Ge", "Ge", "Ge", "Ge", "Ge", "Ge", "Ge", "Ge", "Ge", "Ge", "Ge", "Ge", "Ge", "Ti", "Ti", "Ge", "Ge", "Ge", "Ge", "Ge", "Ge", "Ge", "Ti", "Zn", "Ti", "Ti", "Ti", "Ti", "Zn", "Zn", "Zn", "Zn", "Zn", "Zn", "Zn", "Zn", "Zn", "Zn", "Zn", "Zn", "Zn", "Zn", "Ti", "Ti", "Ti", "Ti", "Ti", "Zn", "Zn", "Zn", "Zn", "Zn", "Zn", "Zn", "Zn", "Zn", "Zn", "Zn", "Zn", "Zn", "Zn", "Zn", "Ti", "Ti", "Ti", "Ti", "Ti", "Zn", "Zn", "Zn", "Zn", "Zn"], "cartesian_positions_angstrom": [[0.998, 3.981, -15.995], [-4.205, 7.574, -16.0], [-4.59, 4.663, -15.962], [-7.438, 5.081, -15.966], [-1.807, 4.336, -15.915], [-3.822, 10.394, -15.886], [1.381, 6.773, -15.878], [-0.985, 9.944, -15.885], [-1.404, 7.144, -15.875], [-2.212, 1.483, -15.864], [-2.672, 8.786, -14.159], [-0.166, 5.517, -14.116], [-3.365, 3.086, -14.09], [3.006, 7.962, -14.063], [-0.466, 2.723, -14.042], [-3.12, 5.96, -14.035], [-5.829, 6.391, -14.088], [-5.431, 9.076, -14.004], [-6.168, 3.612, -13.958], [0.11, 8.314, -13.834], [-1.685, 4.35, -12.369], [1.454, 6.657, -12.237], [-1.086, 9.954, -12.144], [-1.622, 7.055, -12.121], [-2.141, 1.584, -12.088], [0.631, 1.253, -12.121], [-3.782, 10.444, -12.038], [-4.288, 7.58, -12.026], [-4.546, 4.731, -12.029], [1.071, 3.941, -11.712], [-5.975, 5.909, -10.12], [-1.302, 6.067, -9.79], [1.201, 6.125, -9.788], [-2.59, 1.988, -9.752], [-1.1, 10.018, -9.675], [1.899, 3.952, -8.747], [-5.939, 4.046, -8.599], [-2.007, 4.019, -8.504], [-1.889, 8.044, -8.446], [1.935, 8.054, -8.39], [-4.062, 8.066, -7.258], [-7.962, 3.945, -7.171], [0.021, 3.947, -7.119], [-4.016, 4.112, -7.075], [0.0, 8.018, -6.902], [0.01, 10.108, -5.646], [-4.025, 6.106, -5.694], [-4.021, 10.009, -5.71], [0.006, 1.941, -5.701], [0.002, 5.942, -5.644], [2.007, 6.02, -4.257], [-2.007, 2.007, -4.257], [-2.007, 6.02, -4.257], [-2.007, 10.033, -4.257], [-6.02, 6.02, -4.257], [2.007, 8.027, -2.838], [-2.007, 4.013, -2.838], [-2.007, 8.027, -2.838], [-6.02, 4.013, -2.838], [-6.02, 8.027, -2.838], [-4.013, 8.027, -1.419], [0.0, 0.0, -1.419], [0.0, 4.013, -1.419], [0.0, 8.027, -1.419], [-4.013, 4.013, -1.419], [-4.013, 10.033, 0.0], [0.0, 2.007, 0.0], [0.0, 6.02, 0.0], [0.0, 10.033, 0.0], [-4.013, 6.02, 0.0], [-2.007, 6.02, 1.419], [-2.007, 10.033, 1.419], [-6.02, 6.02, 1.419], [2.007, 6.02, 1.419], [-2.007, 2.007, 1.419], [-2.007, 8.027, 2.838], [-6.02, 4.013, 2.838], [-6.02, 8.027, 2.838], [2.007, 8.027, 2.838], [-2.007, 4.013, 2.838], [0.0, 4.013, 4.257], [0.0, 8.027, 4.257], [-4.013, 4.013, 4.257], [-4.013, 8.027, 4.257], [0.0, 0.0, 4.257], [0.024, 6.032, 5.658], [0.031, 10.0, 5.77], [-4.019, 6.044, 5.669], [-3.966, 10.044, 5.606], [-0.164, 1.977, 5.74], [2.112, 6.081, 7.054], [-6.084, 6.035, 7.068], [-1.986, 6.2, 7.098], [1.872, 8.76, 7.185], [-2.094, 10.007, 7.188], [-1.908, 3.75, 7.714], [-0.273, 1.875, 8.704], [-3.865, 2.254, 8.664], [-6.049, 4.083, 8.739], [-5.732, 7.995, 8.686], [-2.448, 8.09, 8.815], [0.181, 7.678, 9.243], [3.003, 7.238, 9.262], [-3.59, 4.936, 9.267], [-0.133, 4.55, 9.34], [-4.248, 6.916, 10.713], [1.756, 8.936, 10.873], [1.32, 5.974, 10.877], [-1.925, 3.541, 10.864], [-7.499, 4.333, 10.949], [-1.123, 9.064, 11.016], [-3.887, 9.604, 11.053], [0.955, 2.996, 11.042], [-1.514, 6.321, 11.096], [-4.767, 3.766, 11.118], [-5.514, 8.346, 12.772], [-5.833, 5.568, 12.757], [-3.128, 5.172, 12.803], [-0.264, 4.722, 12.821], [2.882, 7.191, 12.839], [-0.727, 1.935, 12.804], [-3.46, 2.286, 12.832], [0.171, 7.54, 12.855], [-2.729, 7.928, 12.834], [-2.322, 10.747, 12.825], [1.325, 5.926, 14.694], [-1.1, 9.14, 14.647], [-7.501, 4.368, 14.657], [-1.892, 3.56, 14.66], [-4.307, 6.756, 14.703], [0.934, 3.131, 14.645], [-1.504, 6.35, 14.677], [-3.906, 9.558, 14.649], [1.73, 8.764, 14.692], [-4.705, 3.939, 14.638], [-0.285, 4.73, 16.544], [-2.698, 7.969, 16.53], [2.934, 7.162, 16.512], [-3.505, 2.341, 16.518], [-5.9, 5.544, 16.535], [-5.51, 8.358, 16.545], [0.11, 7.563, 16.512], [-2.29, 10.758, 16.498], [-0.676, 1.946, 16.526], [-3.096, 5.133, 16.535], [1.327, 5.992, 18.373], [-1.09, 9.168, 18.382], [-7.503, 4.321, 18.372], [-1.909, 3.527, 18.4], [-4.287, 6.745, 18.384], [0.922, 3.13, 18.39], [-1.493, 6.378, 18.373], [-3.872, 9.57, 18.388], [1.71, 8.756, 18.382], [-4.698, 3.92, 18.383]]}}, {"contact_face": "(110)", "contact_strains_percent": [3.5, -2.4], "area_angstrom2": 64.4, "formula": "Ge58Ti17Zn39", "electron_barrier_eV": 0.41, "hole_barrier_eV": 0.25, "interface_energy_J_per_m2": 0.77, "depth_of_the_deepest_atom_whose_bonding_differs_from_the_bulks_angstrom": 4.5, "k_mesh": [6, 2, 1], "largest_force_eV_per_angstrom": 0.081, "relaxation_settled": true, "thickest_mixed_layer_angstrom": 1.3, "contact_atoms": 56, "contact_atoms_over_3.6_angstrom_from_the_semiconductors": 32, "structure_from_the_learned_potential": {"lattice_angstrom": [[4.013, 4.013, 0.0], [-8.027, 8.027, 0.0], [-0.037, 2.521, 33.247]], "species": ["Ti", "Ti", "Ti", "Zn", "Zn", "Zn", "Zn", "Zn", "Zn", "Zn", "Zn", "Zn", "Zn", "Zn", "Zn", "Ti", "Ti", "Ti", "Ge", "Ge", "Ge", "Ge", "Ge", "Ti", "Ge", "Ge", "Ge", "Ge", "Ge", "Ge", "Ge", "Ge", "Ge", "Ge", "Ge", "Ge", "Ge", "Ge", "Ge", "Ge", "Ge", "Ge", "Ge", "Ge", "Ge", "Ge", "Ge", "Ge", "Ge", "Ge", "Ge", "Ge", "Ge", "Ge", "Ge", "Ge", "Ge", "Ge", "Ge", "Ge", "Ge", "Ge", "Ge", "Ge", "Ge", "Ge", "Ge", "Ge", "Ge", "Ge", "Ge", "Ge", "Ge", "Ti", "Ge", "Ge", "Ge", "Ge", "Ti", "Ti", "Zn", "Zn", "Ti", "Zn", "Zn", "Zn", "Zn", "Zn", "Zn", "Zn", "Zn", "Zn", "Ti", "Ti", "Zn", "Ti", "Zn", "Zn", "Zn", "Zn", "Zn", "Zn", "Zn", "Zn", "Zn", "Ti", "Ti", "Ti", "Zn", "Zn", "Zn", "Zn", "Zn", "Zn"], "cartesian_positions_angstrom": [[-4.691, 8.038, -13.204], [0.624, 2.706, -13.214], [-2.032, 5.376, -13.212], [-2.695, 10.073, -13.189], [-0.018, 7.368, -13.139], [2.629, 4.712, -13.141], [-5.013, 10.424, -11.904], [-2.308, 7.766, -11.829], [-7.069, 8.402, -11.814], [-1.738, 3.01, -11.848], [-4.39, 5.656, -11.781], [0.308, 5.05, -11.809], [-4.631, 7.974, -10.619], [-2.099, 5.435, -10.575], [0.679, 2.687, -10.486], [-2.684, 10.099, -10.352], [-0.033, 7.43, -10.132], [2.68, 4.678, -10.209], [-5.099, 10.248, -9.296], [-2.246, 8.024, -8.815], [0.448, 5.012, -9.075], [-1.566, 3.025, -9.154], [-5.982, 7.985, -8.511], [-1.895, 5.401, -7.956], [-4.028, 3.965, -7.293], [3.839, 3.985, -7.447], [-4.006, 7.916, -7.053], [-0.252, 3.97, -6.796], [0.008, 1.829, -5.704], [-0.006, 6.122, -5.636], [-4.021, 5.914, -5.689], [-4.004, 10.062, -5.77], [-2.007, 10.033, -4.257], [2.007, 2.007, -4.257], [2.007, 6.02, -4.257], [-2.007, 6.02, -4.257], [-6.02, 8.027, -2.838], [2.007, 4.013, -2.838], [-2.007, 4.013, -2.838], [-2.007, 8.027, -2.838], [0.0, 8.027, -1.419], [-4.013, 8.027, -1.419], [4.013, 4.013, -1.419], [0.0, 4.013, -1.419], [-4.013, 6.02, 0.0], [-4.013, 10.033, 0.0], [0.0, 2.007, 0.0], [0.0, 6.02, 0.0], [2.007, 6.02, 1.419], [-2.007, 6.02, 1.419], [-2.007, 10.033, 1.419], [2.007, 2.007, 1.419], [-2.007, 4.013, 2.838], [-2.007, 8.027, 2.838], [-6.02, 8.027, 2.838], [2.007, 4.013, 2.838], [4.013, 4.013, 4.257], [0.0, 4.013, 4.257], [0.0, 8.027, 4.257], [-4.013, 8.027, 4.257], [0.063, 2.013, 5.711], [-0.029, 6.005, 5.614], [-4.098, 6.035, 5.691], [-3.96, 10.026, 5.741], [1.963, 5.913, 6.988], [-2.04, 6.008, 6.99], [-5.943, 10.003, 7.198], [-6.002, 6.118, 7.299], [-2.2, 3.901, 8.338], [-1.877, 7.941, 8.517], [2.045, 4.046, 8.558], [-6.073, 8.161, 8.888], [-0.068, 3.763, 9.7], [-1.985, 5.778, 10.028], [-3.893, 7.891, 10.157], [0.093, 7.74, 10.369], [-0.709, 1.133, 10.429], [-2.538, 9.99, 10.755], [-6.574, 8.38, 11.548], [-1.508, 3.307, 11.716], [0.481, 5.369, 11.707], [-4.769, 10.595, 11.829], [-4.133, 5.894, 11.852], [-1.996, 7.782, 12.038], [0.934, 2.856, 13.029], [2.954, 4.908, 13.07], [-1.762, 5.539, 13.16], [-4.416, 8.224, 13.268], [-2.398, 10.231, 13.345], [0.298, 7.608, 13.354], [-6.784, 8.579, 14.488], [-1.358, 3.179, 14.523], [0.629, 5.185, 14.481], [-4.792, 10.601, 14.542], [-4.073, 5.898, 14.627], [-2.074, 7.885, 14.658], [2.938, 4.896, 15.902], [0.285, 7.522, 15.98], [-2.428, 10.256, 15.973], [0.928, 2.879, 15.897], [-1.718, 5.513, 15.926], [-4.432, 8.251, 15.977], [0.613, 5.204, 17.281], [-2.07, 7.889, 17.341], [-4.759, 10.581, 17.3], [-1.386, 3.195, 17.319], [-4.072, 5.881, 17.333], [-6.778, 8.589, 17.294], [0.936, 2.883, 18.688], [-1.742, 5.536, 18.684], [-4.431, 8.22, 18.709], [2.945, 4.89, 18.681], [0.287, 7.56, 18.693], [-2.397, 10.254, 18.688]]}, "structure_relaxed_in_r2scan": {"lattice_angstrom": [[4.013, 4.013, 0.0], [-8.027, 8.027, 0.0], [-0.061, 2.514, 33.204]], "species": ["Ti", "Ti", "Ti", "Zn", "Zn", "Zn", "Zn", "Zn", "Zn", "Zn", "Zn", "Zn", "Zn", "Zn", "Zn", "Ti", "Ti", "Ti", "Ge", "Ge", "Ge", "Ge", "Ge", "Ti", "Ge", "Ge", "Ge", "Ge", "Ge", "Ge", "Ge", "Ge", "Ge", "Ge", "Ge", "Ge", "Ge", "Ge", "Ge", "Ge", "Ge", "Ge", "Ge", "Ge", "Ge", "Ge", "Ge", "Ge", "Ge", "Ge", "Ge", "Ge", "Ge", "Ge", "Ge", "Ge", "Ge", "Ge", "Ge", "Ge", "Ge", "Ge", "Ge", "Ge", "Ge", "Ge", "Ge", "Ge", "Ge", "Ge", "Ge", "Ge", "Ge", "Ti", "Ge", "Ge", "Ge", "Ge", "Ti", "Ti", "Zn", "Zn", "Ti", "Zn", "Zn", "Zn", "Zn", "Zn", "Zn", "Zn", "Zn", "Zn", "Ti", "Ti", "Zn", "Ti", "Zn", "Zn", "Zn", "Zn", "Zn", "Zn", "Zn", "Zn", "Zn", "Ti", "Ti", "Ti", "Zn", "Zn", "Zn", "Zn", "Zn", "Zn"], "cartesian_positions_angstrom": [[-4.658, 8.051, -13.168], [0.643, 2.718, -13.174], [-1.995, 5.382, -13.194], [-2.684, 10.08, -13.188], [0.025, 7.391, -13.133], [2.651, 4.715, -13.136], [-4.998, 10.447, -11.89], [-2.261, 7.77, -11.858], [-7.061, 8.4, -11.826], [-1.719, 3.018, -11.831], [-4.38, 5.66, -11.783], [0.321, 5.068, -11.807], [-4.611, 7.974, -10.59], [-2.122, 5.462, -10.555], [0.708, 2.712, -10.455], [-2.66, 10.103, -10.37], [-0.014, 7.422, -10.122], [2.716, 4.676, -10.168], [-5.061, 10.232, -9.27], [-2.263, 8.068, -8.839], [0.443, 5.001, -9.053], [-1.55, 3.039, -9.125], [-6.013, 7.966, -8.502], [-1.957, 5.45, -7.948], [-4.052, 3.921, -7.348], [3.839, 3.983, -7.42], [-4.016, 7.913, -7.053], [-0.298, 3.953, -6.808], [0.001, 1.828, -5.694], [-0.02, 6.095, -5.636], [-4.026, 5.898, -5.698], [-4.0, 10.049, -5.765], [-2.007, 10.033, -4.257], [2.007, 2.007, -4.257], [2.007, 6.02, -4.257], [-2.007, 6.02, -4.257], [-6.02, 8.027, -2.838], [2.007, 4.013, -2.838], [-2.007, 4.013, -2.838], [-2.007, 8.027, -2.838], [0.0, 8.027, -1.419], [-4.013, 8.027, -1.419], [4.013, 4.013, -1.419], [0.0, 4.013, -1.419], [-4.013, 6.02, 0.0], [-4.013, 10.033, 0.0], [0.0, 2.007, 0.0], [0.0, 6.02, 0.0], [2.007, 6.02, 1.419], [-2.007, 6.02, 1.419], [-2.007, 10.033, 1.419], [2.007, 2.007, 1.419], [-2.007, 4.013, 2.838], [-2.007, 8.027, 2.838], [-6.02, 8.027, 2.838], [2.007, 4.013, 2.838], [4.013, 4.013, 4.257], [0.0, 4.013, 4.257], [0.0, 8.027, 4.257], [-4.013, 8.027, 4.257], [0.042, 2.016, 5.698], [-0.036, 6.006, 5.624], [-4.078, 6.026, 5.69], [-3.971, 10.024, 5.719], [1.958, 5.916, 7.0], [-2.038, 6.002, 7.022], [-5.964, 9.997, 7.163], [-6.004, 6.126, 7.26], [-2.207, 3.878, 8.379], [-1.936, 7.973, 8.52], [2.05, 4.029, 8.547], [-6.089, 8.161, 8.851], [-0.042, 3.72, 9.732], [-2.005, 5.809, 10.015], [-3.942, 7.949, 10.221], [0.05, 7.749, 10.374], [-0.71, 1.098, 10.415], [-2.472, 10.024, 10.7], [-6.553, 8.395, 11.549], [-1.508, 3.309, 11.707], [0.482, 5.386, 11.714], [-4.713, 10.615, 11.832], [-4.108, 5.897, 11.841], [-2.001, 7.805, 12.05], [0.953, 2.859, 13.024], [2.98, 4.93, 13.079], [-1.754, 5.54, 13.159], [-4.42, 8.216, 13.298], [-2.4, 10.217, 13.322], [0.305, 7.608, 13.331], [-6.775, 8.562, 14.506], [-1.372, 3.211, 14.525], [0.629, 5.203, 14.471], [-4.787, 10.604, 14.531], [-4.071, 5.886, 14.62], [-2.069, 7.879, 14.65], [2.942, 4.899, 15.894], [0.29, 7.525, 15.978], [-2.424, 10.25, 15.956], [0.925, 2.889, 15.884], [-1.699, 5.528, 15.932], [-4.418, 8.255, 15.975], [0.622, 5.201, 17.274], [-2.068, 7.895, 17.327], [-4.761, 10.579, 17.288], [-1.381, 3.201, 17.308], [-4.069, 5.891, 17.315], [-6.773, 8.586, 17.274], [0.946, 2.89, 18.668], [-1.734, 5.55, 18.654], [-4.421, 8.234, 18.677], [2.94, 4.884, 18.65], [0.287, 7.562, 18.665], [-2.41, 10.248, 18.645]]}}], "notes_on_the_results": {"notes": ["at electron barriers under 0.28 eV the Fermi level is inside r²SCAN's own conduction band, whose electrons may hold the barrier up", "at hole barriers under 0.02 eV the Fermi level is inside r²SCAN's own valence band, whose holes may hold the barrier up", "in 2 of its 4 cells the two crystals have mixed, so the interface isn't abrupt: the barrier there is that of the mixed layer found, and not of the contact's own crystal and face, and the interface energy includes the heat of that reaction, as far as this thin cell and short search let it go", "the search could add or remove atoms at the chemical potentials given, as if from a reservoir, and the interface energy includes what that gained; had the two crystals been their only source, with pure elements left over, the same cells would give 0.82 J/m², or less if those elements reacted in turn"]}, "run_times": ["structure search with the learned potential PET-MAD, 4 runs (114 to 155 atoms): 978 to 1,182 s each on 16 vCPUs (AMD EPYC).", "r²SCAN relaxation in our DFT code, 4 runs (114 to 155 atoms): 78 to 196 s each on 16 vCPUs (AMD EPYC, Intel Xeon).", "r²SCAN single point in our DFT code (116 atoms): 468 s on 16 vCPUs (AMD EPYC).", "r²SCAN single point in our DFT code, 2 runs (114 to 147 atoms): 134 to 233 s each on 16 vCPUs (AMD EPYC, Intel Xeon).", "r²SCAN single point in our DFT code (155 atoms): 414 s on 60 vCPUs (AMD EPYC)."]}